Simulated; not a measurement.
{"formula": "Tl3PO4", "space_group": "P6_3", "property": "surface energy and band edges", "of": {"face": "(1 1 -2 0)", "termination": "Tl, with Tl at 0.76 Å beneath it as cut"}, "method": {"name": "r²SCAN on a slab, with HSE06 for the band edges that are marked so", "program": "dft", "known_error": "In our tests on ten faces, ionisation energies were on average 0.4 eV off in HSE06 and 0.8 in r²SCAN, and up to 1.1 and 1.7 too low (MgO), and seven faces' affinities 0.3 and 0.4 eV off on average, and up to 0.9 and 1.2; the surface energy is untested."}, "notes": ["The cut isn't flat, but goes round some atoms.", "The cut breaks 5.3 Tl–O (2.54 Å) bonds per nm², for the two new faces together.", "The slab is bare and stoichiometric. A learned potential (PET-OMat) chose its cut and starting positions, from which r²SCAN relaxed it, with its middle held. A reconstruction may have been missed.", "The remaining notes are on the crystal's structure and ground state.", "The gap in r²SCAN is typically 20 to 30% too narrow, by our tests.", "With spin–orbit coupling a gap in r²SCAN is usually too narrow, so it needn't be nearer the real one than the gap without."], "structure": {"cell": {"a": 8.527, "c": 5.088}, "sites": [["Tl", "6c", 0.0904, 0.3594, 0], ["P", "2b", "1/3", "2/3", 0.4871], ["O", "2b", "1/3", "2/3", 0.1794], ["O", "6c", 0.1383, 0.5374, 0.5829]], "relaxed_in": "r²SCAN", "starting_structure": "a calculated one from the Materials Project", "slab": {"atoms": 80, "thickness_A": 21.3, "surface_cell": {"a": 5.09, "b": 14.77, "gamma": 90.0}}}, "values": {"surface_energy_J_per_m2": 0.19, "ionisation_energy_eV": 5.21, "electron_affinity_eV": 2.24, "ionisation_energy_hse06_eV": 5.47, "electron_affinity_hse06_eV": 2.03, "gap_at_face_eV": 2.97, "tensile_surface_stress_averaged_over_directions_N_per_m": 0.2, "outer_atoms_move_out_from_slab_middle_A": {"Tl": -0.11}}, "ground_state": {"method": "r²SCAN", "program": "dft", "energy_above_hull_meV_per_atom": 0, "magnetic_order": "none"}, "notes_on_the_results": {"notes": ["The values leave out spin–orbit coupling, which takes the crystal's gap from 2.97 to 2.81 eV, and can move both band edges."]}, "run_times": {"this_property": ["The learned potential PET-OMat, first guess at the structure, which DFT may not use (16 atoms): 12 s on 4 vCPUs (AMD EPYC).", "The learned potential PET-OMat, screening and relaxations of candidate slabs, 4 runs: from 3.8 min (at most 200 atoms, 1 face) to 8.1 min (at most 128 atoms, 13 faces) on 16 vCPUs, summing to 20 min.", "r²SCAN relaxation in a fixed cell, 6 runs (cell with vacuum): from 16 s (32 atoms, 8 k-points, 6 steps) to 2.4 min (128 atoms, 4 k-points, 7 steps) on 16 vCPUs, summing to 6.0 min.", "r²SCAN single point, 7 runs (cell with vacuum): from 15 s (32 atoms, 12 k-points) to 93 s (128 atoms, 4 k-points) on 16 vCPUs, summing to 5.3 min.", "r²SCAN single point, 5 runs: from 9 s (16 atoms, 48 k-points) to 31 s (48 atoms, 3 k-points, cell with vacuum) on 4 vCPUs (AMD EPYC), summing to 87 s.", "r²SCAN single point with band energies, 3 runs (cell with vacuum): from 54 s (48 atoms, 12 k-points, bands at 22 k-points) to 3.9 min (128 atoms, 4 k-points, bands at 13 k-points) on 16 vCPUs (AMD EPYC), summing to 6.0 min.", "r²SCAN single point with band energies, 2 runs (16 atoms, bands at 1 k-point): 10 s (45 k-points) and 10 s (36 k-points) on 4 vCPUs (AMD EPYC).", "HSE06 single point with band energies (16 atoms, 45 k-points, bands at 2 k-points): 49 s on 16 vCPUs (AMD EPYC).", "HSE06 single point, 3 runs (cell with vacuum): from 55 s (32 atoms, 6 k-points) to 4.2 min (80 atoms, 3 k-points) on 16 vCPUs (AMD EPYC), summing to 6.2 min.", "Together these used 12 vCPU-hours.", "These runs were for 3 cuts of its faces together."]}}